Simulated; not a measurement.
{"formula": "MgW4O12", "space_group": "P1", "property": "phonon spectrum", "method": {"name": "harmonic phonons by finite displacements in r²SCAN+U", "program": "The DFT code for the forces and phonopy 4.13 for the dynamical matrices, with our own scripts for the force constants, their interpolation and the sums", "known_error": "In our tests of r²SCAN on magnetic insulators, mostly with a U, the highest optical frequency at Γ, without any longitudinal shift, was typically 1% from the measured one and at worst 35% (17 crystals), and the entropy, which lacks the spins' part, up to 22% too low (4). Those tests had phonopy's usual interpolation, and not this one, which hasn't been tested against measurement. It's least sure for the softest sound waves, which it can make too stiff or too soft, and so for the displacements, above all in layers, chains or molecules."}, "notes": ["The force constants are from frozen waves at 8 distinct wavevectors, on a superlattice that is at least 10 Å across.", "The LO–TO splitting is from Born charges and ε∞ found by perturbation theory with PBEsol+U, on the crystal as relaxed in PBEsol+U, with a U of 6.2 eV on W, so the longitudinal modes and the highest frequency are less sure than the rest.", "The optical frequencies at Γ are without the shift of the longitudinal modes.", "The sums over the modes are given whether or not the crystal survives to each temperature, and leave out anharmonicity, thermal expansion and the spins' part.", "An instability between the calculated wavevectors could be missed, as could a weak one to a uniform strain.", "The Debye temperature is that of a Debye spectrum with the same mean frequency, and can lie far from the usual one, which rests on the sound waves.", "Wavevectors q are in the reciprocal axes of the conventional cell.", "The values leave out spin–orbit coupling.", "The remaining notes are on the crystal's structure and ground state.", "The gap in r²SCAN+U may be too narrow, but a U on Mo or W can also open a gap in a crystal that is really a metal.", "The magnetic orders were compared without spin–orbit coupling, which is strong on W, and can change which is lowest.", "r²SCAN+U can choose the wrong magnetic order, or give one to a crystal that really has none.", "A U can give moments to a compound with one d electron that really has none, as it does the metal SrVO₃, and VO₂, whose ions really pair."], "caution": "The crystal's structure or ground state is in some doubt; see the notes after the results.", "structure": {"cell": {"a": 5.142, "b": 5.41, "c": 7.443, "alpha": 89.39, "beta": 89.9, "gamma": 90.19}, "sites": [["Mg", "1a", 0.004, -0.0034, 0.0026], ["W", "1a", 0.4913, 0.0405, 0.2688], ["W", "1a", 0.493, 0.0793, 0.757], ["W", "1a", 0.9778, 0.5308, 0.2635], ["W", "1a", 0.9873, 0.564, 0.7566], ["O", "1a", 0.0806, 0.5418, 0.5009], ["O", "1a", 0.1682, 0.2583, 0.1956], ["O", "1a", 0.1739, 0.2553, 0.8222], ["O", "1a", 0.2584, 0.7931, 0.2077], ["O", "1a", 0.2538, 0.7898, 0.8106], ["O", "1a", 0.3926, 0.0664, 0.5051], ["O", "1a", 0.6092, 0.0827, 0.0199], ["O", "1a", 0.6774, 0.3627, 0.3038], ["O", "1a", 0.6825, 0.3824, 0.7226], ["O", "1a", 0.7705, 0.8525, 0.3133], ["O", "1a", 0.7673, 0.8719, 0.7204], ["O", "1a", 0.8966, 0.6132, 0.0198]], "relaxed_in": "r²SCAN+U (U = 3 eV on W)", "starting_structure": "a calculated one from the Materials Project"}, "values": {"has_imaginary_modes": false, "highest_frequency_cm-1": 972, "optical_frequencies_at_gamma_cm-1": [63, 70, 88, 132, 147, 160, 172, 179, 193, 196, 212, 218, 231, 240, 253, 266, 273, 278, 294, 302, 305, 318, 327, 333, 353, 355, 365, 381, 382, 405, 417, 444, 452, 456, 469, 484, 563, 582, 602, 623, 645, 677, 686, 733, 762, 808, 868, 969], "highest_longitudinal_frequency_at_gamma_cm-1": 972, "frequencies_at_zone_boundary_cm-1": {"q = (0, 0, 1/2)": [42, 45, 58, 63, 118, 132, 139, 145, 154, 162, 177, 185, 197, 207, 228, 237, 246, 253, 266, 275, 281, 291, 299, 309, 316, 332, 337, 347, 363, 378, 389, 403, 416, 426, 439, 454, 456, 464, 479, 576, 608, 633, 642, 675, 683, 709, 757, 788, 807, 868, 970], "q = (1/2, 1/2, 0)": [45, 62, 71, 73, 81, 97, 144, 158, 175, 180, 195, 199, 210, 217, 237, 248, 269, 271, 284, 289, 294, 301, 312, 317, 332, 343, 351, 357, 363, 374, 386, 406, 412, 419, 431, 450, 457, 464, 492, 553, 588, 596, 619, 631, 678, 725, 730, 821, 839, 922, 927], "q = (1/2, 1/2, 1/2)": [56, 64, 89, 94, 122, 135, 146, 154, 157, 175, 179, 204, 216, 222, 235, 250, 257, 271, 279, 290, 304, 311, 325, 327, 341, 345, 354, 361, 370, 376, 379, 397, 405, 420, 424, 441, 449, 464, 490, 554, 615, 618, 650, 673, 680, 704, 721, 815, 838, 921, 926], "q = (0, 1/2, 0)": [70, 75, 106, 113, 129, 137, 142, 149, 158, 160, 172, 178, 199, 208, 239, 250, 256, 265, 278, 289, 296, 299, 307, 314, 328, 339, 354, 359, 361, 378, 388, 404, 414, 417, 435, 441, 445, 465, 484, 586, 596, 616, 673, 694, 714, 731, 736, 789, 849, 902, 926], "q = (1/2, 0, 0)": [71, 80, 105, 116, 125, 137, 141, 149, 154, 171, 178, 191, 212, 221, 226, 234, 249, 256, 263, 292, 294, 300, 311, 318, 321, 330, 340, 347, 360, 372, 389, 407, 414, 419, 436, 450, 455, 468, 488, 579, 599, 607, 664, 682, 720, 729, 758, 821, 838, 888, 939], "q = (0, 1/2, 1/2)": [105, 113, 121, 124, 125, 138, 146, 150, 155, 162, 167, 179, 209, 216, 232, 250, 256, 261, 278, 280, 286, 295, 303, 313, 328, 335, 352, 366, 384, 391, 394, 410, 412, 419, 431, 438, 440, 451, 477, 600, 639, 657, 677, 697, 711, 723, 728, 781, 844, 900, 924], "q = (1/2, 0, 1/2)": [106, 110, 117, 118, 128, 140, 144, 152, 152, 166, 170, 177, 218, 229, 238, 245, 251, 258, 264, 270, 283, 294, 308, 312, 326, 328, 346, 355, 377, 382, 394, 409, 418, 422, 428, 440, 449, 464, 481, 592, 635, 656, 661, 684, 707, 722, 757, 818, 827, 887, 939]}, "dispersion_cm-1": {"(ζ, 0, 0)": {"ζ = 0": [0, 0, 0, 65, 71, 88, 135, 155, 166, 178, 188, 195, 200, 214, 219, 235, 246, 256, 266, 273, 280, 301, 304, 311, 321, 328, 334, 354, 360, 381, 382, 397, 416, 436, 447, 453, 460, 470, 485, 564, 583, 606, 631, 666, 684, 732, 760, 808, 853, 871, 972], "ζ = 1/4*": [44, 63, 77, 85, 93, 102, 147, 153, 170, 178, 183, 194, 208, 219, 225, 233, 254, 262, 267, 275, 287, 297, 303, 314, 321, 328, 337, 352, 363, 376, 382, 398, 411, 434, 443, 451, 461, 465, 487, 573, 588, 611, 657, 671, 692, 732, 760, 810, 850, 874, 959], "ζ = 1/2": [71, 80, 105, 116, 125, 137, 141, 149, 154, 171, 178, 191, 212, 221, 226, 234, 249, 256, 263, 292, 294, 300, 311, 318, 321, 330, 340, 347, 360, 372, 389, 407, 414, 419, 436, 450, 455, 468, 488, 579, 599, 607, 664, 682, 720, 729, 758, 821, 838, 888, 939]}, "(0, ζ, 0)": {"ζ = 0": [0, 0, 0, 66, 70, 88, 134, 147, 162, 174, 179, 194, 204, 212, 227, 233, 244, 263, 271, 276, 290, 298, 305, 315, 325, 331, 350, 354, 365, 377, 382, 398, 407, 422, 450, 454, 461, 469, 484, 568, 593, 604, 633, 656, 686, 732, 746, 807, 850, 884, 969], "ζ = 1/4*": [40, 58, 78, 82, 97, 104, 145, 154, 161, 172, 180, 187, 201, 211, 236, 241, 258, 266, 277, 285, 287, 300, 310, 313, 323, 338, 347, 358, 366, 371, 381, 400, 410, 421, 443, 449, 456, 467, 483, 578, 595, 615, 652, 673, 696, 730, 743, 798, 853, 883, 955], "ζ = 1/2": [70, 75, 106, 113, 129, 137, 142, 149, 158, 160, 172, 178, 199, 208, 239, 250, 256, 265, 278, 289, 296, 299, 307, 314, 328, 339, 354, 359, 361, 378, 388, 404, 414, 417, 435, 441, 445, 465, 484, 586, 596, 616, 673, 694, 714, 731, 736, 789, 849, 902, 926]}, "(0, 0, ζ)": {"ζ = 0": [0, 0, 0, 64, 70, 88, 132, 147, 161, 173, 180, 196, 202, 212, 219, 234, 252, 258, 266, 275, 286, 295, 302, 309, 318, 330, 352, 355, 365, 378, 381, 405, 410, 424, 444, 455, 457, 469, 488, 563, 583, 608, 641, 677, 686, 728, 761, 795, 815, 868, 969], "ζ = 1/4*": [27, 30, 60, 68, 76, 116, 133, 147, 156, 168, 179, 194, 200, 210, 220, 235, 249, 255, 271, 276, 282, 295, 297, 312, 316, 331, 342, 354, 363, 378, 385, 405, 413, 425, 441, 455, 456, 467, 483, 573, 599, 611, 641, 676, 686, 721, 760, 799, 802, 868, 969], "ζ = 1/2": [42, 45, 58, 63, 118, 132, 139, 145, 154, 162, 177, 185, 197, 207, 228, 237, 246, 253, 266, 275, 281, 291, 299, 309, 316, 332, 337, 347, 363, 378, 389, 403, 416, 426, 439, 454, 456, 464, 479, 576, 608, 633, 642, 675, 683, 709, 757, 788, 807, 868, 970]}}, "density_of_states": {"bin_width_cm-1": 50, "percent_of_modes": [1, 6, 8, 9, 8, 11, 10, 9, 9, 6, 0, 3, 4, 4, 4, 1, 3, 2, 2, 1]}, "mean_frequency_cm-1": 383, "mean_frequency_by_element_cm-1": {"Mg": 254, "W": 193, "O": 457}, "debye_temperature_of_the_mean_frequency_K": 735, "widest_gap_cm-1": 61, "branch_groups": [{"branches": 38, "range_cm-1": [0, 470], "kinetic_energy_percent": {"O": 62, "W": 31}}, {"branches": 1, "range_cm-1": [477, 492], "kinetic_energy_percent": {"O": 94}}, {"branches": 8, "range_cm-1": [553, 761], "kinetic_energy_percent": {"O": 97}}, {"branches": 4, "range_cm-1": [781, 972], "kinetic_energy_percent": {"O": 98}}], "zero_point_energy_meV_per_atom": 71.3, "vibrational_free_energy_meV_per_atom": {"50 K": 71, "100 K": 70, "200 K": 61, "298 K": 46, "600 K": -36, "1000 K": -200}, "vibrational_entropy_J_per_K_mol_atoms": {"50 K": 1.1, "100 K": 4.3, "200 K": 11.8, "298 K": 18.4, "600 K": 33.1, "1000 K": 45.1}, "isochoric_heat_capacity_J_per_K_mol_atoms": {"50 K": 2.5, "100 K": 7.2, "200 K": 14.6, "298 K": 18.5, "600 K": 22.8, "1000 K": 24.1}, "isochoric_specific_heat_at_298_K_J_per_g_K": 0.331, "mean_on_site_force_constant_N_per_m": {"Mg": 104, "W": 598, "O": 241}, "rms_displacement_along_one_axis_at_298_K_Å": {"Mg": 0.09, "W": 0.056, "O": 0.08}, "rms_displacement_along_one_axis_at_0_K_Å": {"Mg": 0.056, "W": 0.026, "O": 0.055}, "rms_displacement_by_axis_at_298_K_Å": {"Mg": {"a": 0.088, "b": 0.083, "c": 0.1}, "W": {"a": 0.058, "b": 0.057, "c": 0.053}, "O": {"a": 0.08, "b": 0.081, "c": 0.078}}}, "ground_state": {"method": "r²SCAN+U", "program": "dft", "energy_above_hull_meV_per_atom": 79, "magnetic_order": "antiferromagnetic", "kind_of_order_is_decided_in_this_method": false}, "notes_on_the_results": {"notes": ["For the interpolation, each force constant, apart from the dipoles' part, which is summed by Ewald's method, is shared among its pair's periodic images, with weights that fall as the seventh power of their distance, and the shares are then adjusted to meet Born and Huang's conditions of rotational invariance and zero stress. That leaves the modes at the superlattice's own wavevectors as they were calculated.", "The zone's boundary is listed only where a wave doubles the cell. The softest mode there has 84% of its kinetic energy on W and 14% on O, and moves the atoms mostly along b.", "The forces are those of its calculated antiferromagnetic order at 0 K.", "The dispersion's lines are in the reciprocal axes of the conventional cell, and run from Γ up to the wave that doubles the primitive cell. A point with * is interpolated, which is least sure for the lowest branches, and can make a real mode imaginary, or an imaginary one real. At ζ = 0 the longitudinal modes have their shift for that direction.", "The remaining notes are on the crystal's structure and ground state.", "In rougher runs, whose k-points may differ, another magnetic order lies only 0.6 meV per magnetic atom above the one that is given, and has a gap in r²SCAN+U that is about 0.3 eV narrower.", "The ground state's band edges weren't searched for again with spin–orbit coupling, so its gap with that may be too wide."]}, "run_times": {"this_property": ["r²SCAN+U single point, 460 runs (spin-polarised): from 35 s (34 atoms, 128 k-points) to 6.5 min (68 atoms, 4×4×4 k-mesh) on 16 vCPUs, summing to 14 h.", "PBEsol+U single point, 2 runs (34 atoms, 30 k-points, spin-polarised): 27 to 39 s each on 4 vCPUs (AMD EPYC 9R45).", "PBEsol+U search for the lowest filling of the orbitals (34 atoms, 8 k-points, spin-polarised, light settings): 97 s on 4 vCPUs (Intel Xeon 6975P-C).", "PBEsol+U relaxation (34 atoms, 30 k-points, spin-polarised, 10 steps): 84 s on 16 vCPUs (AMD EPYC).", "PBEsol+U single point (34 atoms, 96 k-points, spin-polarised): 44 s on 16 vCPUs (AMD EPYC).", "PBEsol+U single point with band energies, 3 runs (34 atoms, 96 k-points, spin-polarised): from 62 s (bands at 21 k-points) to 84 s (bands at 68 k-points) on 16 vCPUs (AMD EPYC), summing to 3.5 min.", "PBEsol+U DFPT permittivity and Born charges with their ground state (34 atoms, 54 k-points, further k-points of its own for the field's response, spin-polarised): 6.4 min on 16 vCPUs (AMD EPYC).", "phonopy, phonon spectrum and thermal properties from given force constants (17 atoms): 9 s on 4 vCPUs (AMD EPYC).", "phonopy, phonon spectrum and thermal properties from given force constants (17 atoms): 75 s on 1 vCPU (Intel Xeon).", "phonopy, phonon density of states from given force constants (17 atoms): 28 s on 1 vCPU (Intel Xeon).", "phonopy, phonon dispersion from given force constants (17 atoms): 1 s on 1 vCPU (Intel Xeon).", "Together these used 230 vCPU-hours."]}}